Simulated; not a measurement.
{"formula": "C10H9BrCuNS", "space_group": "P-1", "property": "band gap under pressure", "method": {"name": "r²SCAN+rVV10, from cells of slightly less and more volume with the shape and atoms relaxed, at 0 K", "program": "dft", "known_error": "In our tests of r²SCAN on nine mostly stiff crystals without moments, the gap's dE/d ln V was on average 1.0 eV from the measured one and its dE/dP 7 meV per GPa, though a soft crystal's error per GPa can be many times that."}, "notes": ["Its molecules, chains or layers are only weakly bound to one another, so the modulus, and any slope per GPa, is rough.", "The remaining notes are on the crystal's structure and ground state.", "r²SCAN binds monovalent Cu in halides too weakly against divalent Cu and the metal, by 0.3 to 0.5 eV for each Cu atom in our tests against measurement. So it makes the real CuCl, CuBr and CuI unstable, and halides with less Cu too stable.", "r²SCAN+rVV10 puts Cu's and Ag's filled d levels too high, so such a compound's gap is typically 0.6 to 1.1 eV too narrow, and can close."], "caution": "Some of these results are doubtful; see the notes after them.", "values": {"gap_slope_with_pressure_meV_per_GPa": -28.2, "gap_slope_with_log_volume_eV": 0.31, "least_direct_gap_slope_with_log_volume_eV": 0.26, "hydrostatic_bulk_modulus_GPa": 11.1}, "structure": {"cell": {"a": 7.515, "b": 7.844, "c": 9.336, "alpha": 94.02, "beta": 96.01, "gamma": 110.15}, "sites": [["N", "2i", 0.1444, 0.4594, 0.3297], ["H", "2i", -0.014, 0.4244, 0.1286], ["H", "2i", 0.0132, 0.6287, 0.236], ["H", "2i", 0.2264, 0.833, 0.4133], ["H", "2i", 0.2432, 0.9026, 0.1703], ["H", "2i", 0.3328, 0.5574, 0.0859], ["H", "2i", 0.3776, 0.9787, 0.6601], ["H", "2i", 0.4054, 0.47, 0.784], ["H", "2i", 0.4426, 0.8874, 0.0755], ["H", "2i", 0.4708, 0.7999, 0.8428], ["Cu", "2i", 0.0312, 0.1085, 0.1629], ["C", "2i", 0.0879, 0.5389, 0.2022], ["C", "2i", 0.1256, 0.2822, 0.3235], ["C", "2i", 0.2301, 0.568, 0.4605], ["C", "2i", 0.2582, 0.6398, 0.1326], ["C", "2i", 0.265, 0.7538, 0.4932], ["C", "2i", 0.2807, 0.4669, 0.565], ["C", "2i", 0.3176, 0.8187, 0.1258], ["C", "2i", 0.3505, 0.8347, 0.6319], ["C", "2i", 0.3681, 0.5492, 0.7035], ["C", "2i", 0.402, 0.7339, 0.7356], ["S", "2i", 0.2142, 0.2408, 0.4898], ["Br", "2i", 0.1996, 0.1737, 0.938]], "relaxed_in": "r²SCAN+rVV10", "starting_structure": "a measured one from the Crystallography Open Database"}, "ground_state": {"method": "r²SCAN+rVV10", "program": "dft", "energy_above_hull_meV_per_atom": 264, "band_gap_eV": 2.11, "magnetic_order": "none"}, "notes_on_the_results": {"notes": ["With 2% less and more volume (steps of 0.02 in ln V), and the shape and atoms relaxed, the pressure changes by +0.24 and −0.20 GPa, which is a bulk modulus of 11.1 GPa. Each 1% of volume changes a by 0.40%, b by 0.41% and c by 0.41%, and the angles too.", "The r²SCAN+rVV10 gap changes by −7 meV when squeezed and by +6 meV when stretched, so dE/d ln V is 0.31 eV and dE/dP is −28.2 meV per GPa.", "The least direct gap changes by −6 meV when squeezed and by +5 meV when stretched, so its dE/d ln V is 0.26 eV and its dE/dP is −23.8 meV per GPa.", "A slope of under 1 eV in the volume is within the method's error, so even its sign is unsure.", "The remaining notes are on the crystal's structure and ground state.", "Its volume ends 7% smaller than in the measured structure from which it began. The calculation leaves out thermal and zero-point expansion."]}, "run_times": {"this_property": ["r²SCAN+rVV10 relaxation in a fixed cell, 11 runs (46 atoms, 80 k-points): from 16 s (1 step) to 3.4 min (11 steps) on 16 vCPUs, summing to 12 min.", "r²SCAN+rVV10 single point with band energies, 3 runs (46 atoms, bands at 53 k-points): from 8 s (18 k-points) to 10 s (3×3×3 k-mesh) on 16 vCPUs (AMD EPYC), summing to 27 s.", "Together these used 3.4 vCPU-hours."]}}